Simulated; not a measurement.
{"formula": "Pd2Cu5Zn", "space_group": "Pbam", "property": "relaxed structure and formation energy", "method": {"name": "r²SCAN", "program": "dft", "known_error": "On alloys and other crystals with few anions or none in our tests, it missed measured formation enthalpies by 0.05 eV per atom and volumes by 1.5% on average. Its competing phases and elements may have used any of our builds. Put on one zero, their energies agreed within 0.13 meV per atom in nine of ten, but about one magnetic run in fifty ended in another state."}, "notes": ["A learned potential took the relaxation's first steps, and DFT finished it. No distortion of lower symmetry was looked for, except any that an order of spins or orbitals brings, so the crystal may be unstable against one.", "The hull is built from a list of measured and predicted phases of these elements, in the same method. Most of those were relaxed by a learned potential and then loosely by DFT, which in a few left the potential's cell as it was.", "In our tests the cohesive energies of 22 transition metals missed by 0.4 eV per atom on average, and a compound carries its elements' errors in proportion.", "The states at the Fermi level are averaged over about 0.1 eV.", "A label such as Cu1 counts that element's sites, in the structure's order.", "The formation energy is relative to fcc Pd (ferromagnetic in r²SCAN, unlike the real metal; the moments lower that metal by about 10 meV per Pd atom), fcc Cu and hcp Zn.", "Our list of phases has no other structure of this formula, so none was compared."], "structure": {"cell": {"a": 5.248, "b": 10.49, "c": 3.656}, "sites": [["Pd", "4g", 0.2402, 0.3773, 0], ["Cu", "2b", 0, 0, 0.5], ["Cu", "4g", 0.2379, 0.1285, 0], ["Cu", "4h", 0.0107, 0.7515, 0.5], ["Zn", "2d", 0, 0.5, 0.5]], "relaxed_in": "r²SCAN", "before_relaxation": {"source": "a calculated one from the Alexandria database", "space_group": "Pbam", "cell": {"a": 5.31, "b": 10.609, "c": 3.717}, "sites": [["Pd", "4g", 0.2411, 0.3771, 0], ["Cu", "2b", 0, 0, 0.5], ["Cu", "4g", 0.239, 0.1284, 0], ["Cu", "4h", 0.0093, 0.7518, 0.5], ["Zn", "2d", 0, 0.5, 0.5]]}}, "values": {"formation_energy_eV_per_atom": -0.194, "energy_above_hull_meV_per_atom": 16, "cohesive_energy_eV_per_atom": 3.84, "band_gap_eV": 0.0, "states_at_fermi_level_per_eV_per_atom": 0.22, "unenhanced_sommerfeld_coefficient_mJ_per_K2_per_mol_of_atoms": 0.52, "density_g_per_cm3": 9.84, "volume_Å3_per_atom": 12.58, "magnetic_order": "none", "dimensions_of_bonding": 3, "is_polar": false, "nearest_neighbours_Å": {"Cu–Cu": 2.57, "Pd–Zn": 2.57}, "neighbours": {"Pd": "2 Zn at 2.57 Å and 10 Cu at 2.61 to 2.64 Å [cuboctahedron]", "Cu1": "6 Cu (4 at 2.59 and 2 at 2.61 Å), 4 Pd at 2.62 Å and 2 Zn at 2.62 Å [cuboctahedron]", "Cu2": "6 Cu (2 at 2.57, 2 at 2.59 and 2 at 2.60 Å), 4 Pd (2 at 2.61 and 2 at 2.64 Å) and 2 Zn at 2.65 Å [cuboctahedron]", "Cu3": "7 Cu at 2.57 to 2.62 Å, 4 Pd (2 at 2.61 and 2 at 2.63 Å) and 1 Zn at 2.64 Å [cuboctahedron]", "Zn": "4 Pd at 2.57 Å and 8 Cu (2 at 2.62, 2 at 2.64 and 4 at 2.65 Å) [cuboctahedron]"}, "shortest_distances_of_other_pairs_Å": {"Pd–Pd": 3.6, "Zn–Zn": 3.66}, "lowest_mixture_of_other_formulas": [{"formula": "Pd2CuZn", "space_group": "Fm-3m", "share_of_atoms": 0.5, "formation_energy_eV_per_atom": -0.421, "structure_is_from": "the Materials Project"}, {"formula": "Cu", "share_of_atoms": 0.5}], "energy_above_that_mixture_meV_per_atom": 16}, "notes_on_the_results": {"notes": ["The relaxed crystal is itself among the listed phases, one from Alexandria.", "No lower state came from starting with parallel spins."]}, "run_times": {"relaxation_and_ground_state": ["The learned potential PET-MAD, first guess at the structure, which DFT may not use (16 atoms): 16 s on 4 vCPUs (AMD EPYC).", "r²SCAN single point, 2 runs (16 atoms): 12 s (48 k-points, spin-polarised) and 29 s (180 k-points, light settings) on 4 vCPUs.", "r²SCAN single point, 3 runs (16 atoms): from 10 s (180 k-points, spin-polarised, light settings) to 28 s (420 k-points) on 16 vCPUs, summing to 54 s.", "r²SCAN relaxation (16 atoms, 180 k-points, 5 steps): 12 s on 16 vCPUs (AMD EPYC).", "r²SCAN single point with band energies (16 atoms, 216 k-points, bands at 222 k-points): 56 s on 16 vCPUs (Intel Xeon).", "Together these used 36 vCPU-minutes."]}}